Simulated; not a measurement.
{"subject": "Diffusion of one F adatom on bare ZrN(100)", "series": ["Adatoms on bare ZrN(100), in which the adatom changes", "F adatoms on bare faces of compounds and semiconductors, in which the substrate changes"], "substrate": "The cell has Zr₃₆N₃₆ and one adatom, in 9.71 × 9.71 Å at 90°, and is 22.4 Å high. The slab was cut from the bulk crystal, with 4 atomic layers. The lowest 2 are held at the bulk's places. Its lattice constants are r²SCAN+rVV10's. The clean slab was relaxed in each semilocal method, also from one random shake, which found nothing lower by over 0.02 eV.", "method": {"r²SCAN+rVV10": "Plane-wave PAW in the DFT code, with a cutoff of 570 eV (the middle of a smooth one), 3 × 3 k-points centred on Γ, Gaussian smearing of 0.15 eV extrapolated to zero, and a dipole correction. Sites and saddles were run without spin, unless a test of each found a lower magnetic state. Each site and saddle is converged to 0.03 eV/Å on DFT's own forces, and each saddle's DFT curvature along its path is negative or nearly zero, unless a doubt says otherwise. Forces had an SCF tolerance of 1e-6 eV an atom, which is looser than the default. Each energy had the default, and the program's search for lower electronic states.", "rev-vdW-DF2": "Converged in the same way in the same cell, with a cutoff of 510 eV. Its points began at r²SCAN+rVV10's, and it had no search of its own for other sites or paths.", "RPBE": "Converged in the same way in the same cell, with a cutoff of 510 eV. Its points began at r²SCAN+rVV10's, and it had no search of its own for other sites or paths.", "search": "The learned potential PET-MAD-S v1.6.0 and then PET-OMAD-S v1.0.0, corrected to this case's 9 r²SCAN+rVV10 points, proposed the structures. From 6 unlike places it found 1 site and traced 1 path between sites. Exchange with the surface's atoms isn't covered. Every energy here is DFT's, but which sites a saddle joins, and the stability of each point in other directions, rest on that corrected potential.", "left_out": "The energies have no zero-point or thermal part, and no spin–orbit coupling. The cell is neutral, and the surface has no defects but those named."}, "known_errors": ["Against 87 measured barriers on flat faces, mostly of metals, r²SCAN+rVV10's median error is 26% (0.08 eV), more often too high than too low, which misses our mark of 20%. Between cases that share an adatom or a substrate and differ by over 0.1 eV, it has the right order in 169 of 186 pairs, with a mean error of 47% of the mean difference. The measurements have errors too, and those of different laboratories sometimes differ severalfold. Only 9 of them aren't on metals (Ge(001), Si(001), TiO2(110), graphene), and there the median error is 31% (0.09 eV), or 26% in PBEsol.", "Against 26 measured adsorption energies of metal atoms, nearly all on metals, r²SCAN+rVV10's median error is 26% (0.53 eV; always guessing the measured median gives 15%), and it binds too strongly in 21. That misses our mark of 10%.", "A harder search from other starts, begun on another potential, was made for 19 random cases of this sort (4 slower ones, on the less symmetric faces above all, had not ended, and may do worse). It changed 1 of 18 barriers by over 0.03 eV (+0.12 eV), and 3 more had a value in only one of the searches. Rearranged structures are only met by chance, and it met one over 0.1 eV below the usual search's lowest in 4 of those cases. In one its lowest site was 0.1 eV (3%) lower.", "Thicker or wider slabs of this sort weren't tried with an adatom."], "meanings": "An adsorption energy is from the clean slab and the free atom, and is negative where the atom binds. A barrier for hopping is the highest saddle on the lowest route that was found from the adatom's lowest site to a copy of it, less that site's energy. A structure counts as rearranged, and not as a site, if an atom of the slab has left its place, or if the adatom lies over 2 Å below where it would touch the slab from above (by covalent radii).", "doubts": ["Some of these results are doubtful; see the notes after them."], "energies_eV": {"barrier for hopping, in the easiest direction": {"r²SCAN+rVV10": 0.564, "rev-vdW-DF2": 0.556, "RPBE": 0.671}, "adsorption energy": {"r²SCAN+rVV10": -6.18, "rev-vdW-DF2": -6.127, "RPBE": -5.801}}, "agreement_between_methods": ["The barrier for hopping spans 0.115 eV among these 3 methods, or 19% of their mean size.", "The adsorption energy spans 0.379 eV among these 3 methods, or 6% of their mean size.", "They agree on the sign of each energy that more than one of them gives."], "rates_per_second": {"about": "At 25, 100, 250 and 400 °C, for crossing one copy of that saddle from the site that its barrier counts from, by transition-state theory with no tunnelling or recrossing. Every method takes r²SCAN+rVV10's prefactors, which treat the adatom alone, on a held slab, as a quantum harmonic oscillator. The prefactors haven't been checked against measurements, and an error of 0.1 eV in a barrier changes a rate 49-fold at 25 °C and 5.6-fold at 400 °C.", "hopping, in the easiest direction": {"prefactor": "2.9e12, 2.8e12, 2.7e12, 2.7e12 (from vibrations of 3.5, 3.5 and 15.3 THz at the site, and 7.3 and 10.0 THz across the saddle)", "r²SCAN+rVV10": "8.6e2, 6.8e4, 1.0e7, 1.6e8", "rev-vdW-DF2": "1.2e3, 8.8e4, 1.2e7, 1.9e8", "RPBE": "1.3e1, 2.5e3, 9.4e5, 2.6e7", "fastest_over_slowest": "88, 36, 13, 7.3"}}, "routes_in_r²SCAN+rVV10": {"barrier for hopping, in the easiest direction": "Routes of this height span the whole plane. On the corrected potential one of them has 1 move, of 3.2 Å, and advances by (-3.2, 0.0) Å."}, "sites_and_saddles_in_r²SCAN+rVV10": {"lowest site": {"nearest_neighbours_A": "1 Zr at 1.96", "height_over_the_clean_slab's_outermost_atom_A": 2.11, "most_displaced_atom_of_the_slab": "Zr, by 0.28 Å", "adatom's_Bader_charge_e": -0.76, "adatom's_Hirshfeld_moment_muB": 0.0, "change_in_the_work_function_eV": 0.63, "atoms_around_the_adatom_A": "F 0.00 0.00 0.00; Zr 0.00 0.00 -1.96; N -1.62 1.62 -2.15; N 1.62 1.62 -2.15; N -1.62 -1.62 -2.15; N 1.62 -1.62 -2.15; Zr 0.00 3.24 -2.25; Zr -3.24 0.00 -2.25; Zr 3.25 0.00 -2.25; Zr 0.00 -3.25 -2.25"}, "saddle of the hop": {"energy_over_the_lowest_site_eV": 0.564, "nearest_neighbours_A": "1 Zr at 2.28, 1 Zr at 2.29", "height_over_the_clean_slab's_outermost_atom_A": 1.69, "most_displaced_atom_of_the_slab": "N, by 0.20 Å", "adatom's_Bader_charge_e": -0.81, "adatom's_Hirshfeld_moment_muB": 0.0, "change_in_the_work_function_eV": 0.38, "adatom's_rough_share_of_the_motion_along_the_path": 0.95, "atoms_around_the_adatom_A": "F 0.00 0.00 0.00; Zr 0.00 1.54 -1.68; Zr 0.00 -1.56 -1.68; N 1.73 -0.01 -1.86; N -1.73 -0.01 -1.86; N 1.60 3.20 -1.67; N -1.60 3.20 -1.67; N 1.60 -3.22 -1.67; N -1.60 -3.22 -1.67; Zr 3.25 1.62 -1.84; Zr -3.25 1.62 -1.84; Zr 3.25 -1.64 -1.84; Zr -3.25 -1.64 -1.84"}}, "clean_surface": {"work_function_eV": {"r²SCAN+rVV10": 2.27, "rev-vdW-DF2": 2.72, "RPBE": 2.16}, "top_layer's_d_band_centre_from_the_Fermi_level_eV": {"r²SCAN+rVV10": {"Zr": 1.39}}}, "free_atom": {"moment_muB": {"r²SCAN+rVV10": 1.0, "rev-vdW-DF2": 1.0, "RPBE": 1.0}}, "notes_on_the_results": {"doubts": ["For the lowest site, saddle of the hop and clean slab, the program warned in r²SCAN+rVV10 that some electron density remains in the middle of the vacuum.", "For the lowest site, saddle of the hop and clean slab, the program warned in rev-vdW-DF2 that some electron density remains in the middle of the vacuum.", "For the lowest site, saddle of the hop and clean slab, the program warned in RPBE that some electron density remains in the middle of the vacuum."]}, "run_times": ["r²SCAN+rVV10 relaxation of a clean slab (72 atoms): 314 s on 16 vCPUs (AMD EPYC).", "search for sites and paths on the learned potential PET-MAD-S v1.6.0 (73 atoms): 59 s on 8 vCPUs (Intel Xeon).", "r²SCAN+rVV10 single points that steer the search in the DFT code (73 atoms): 17 s on one H100.", "search for sites and paths on the learned potential PET-OMAD-S v1.0.0, corrected to the DFT points so far, 2 runs (73 atoms): 96 to 109 s each on 8 vCPUs (Intel Xeon).", "r²SCAN+rVV10 points that settle a minimum, and its search for lower states, in the DFT code (73 atoms): 39 s on one H100.", "r²SCAN+rVV10 points that settle a saddle, and its search for lower states, in the DFT code (73 atoms): 43 s on one H100.", "r²SCAN+rVV10 single point of a clean slab, with the search for lower states, in the DFT code (72 atoms): 579 s on 16 vCPUs (AMD EPYC).", "r²SCAN+rVV10 states of a free atom in the DFT code (1 atoms): 36 s on 8 vCPUs (AMD EPYC).", "r²SCAN+rVV10 single points for the adatom's vibrations in the DFT code, 2 runs (73 atoms): 22 s each on one H100.", "rev-vdW-DF2 relaxation of a clean slab, 2 runs (72 atoms): 18 to 188 s each on 16 vCPUs (AMD EPYC).", "rev-vdW-DF2 single point of a clean slab, with the search for lower states, in the DFT code (72 atoms): 168 s on 16 vCPUs (AMD EPYC).", "rev-vdW-DF2 states of a free atom in the DFT code (1 atoms): 24 s on 8 vCPUs (AMD EPYC).", "rev-vdW-DF2 points that settle a minimum, and its search for lower states, in the DFT code (73 atoms): 38 s on one H100.", "rev-vdW-DF2 points that settle a saddle, and its search for lower states, in the DFT code (73 atoms): 34 s on one H100.", "RPBE relaxation of a clean slab, 2 runs (72 atoms): 15 to 161 s each on 16 vCPUs (AMD EPYC).", "RPBE single point of a clean slab, with the search for lower states, in the DFT code (72 atoms): 232 s on 16 vCPUs (AMD EPYC).", "RPBE states of a free atom in the DFT code (1 atoms): 22 s on 8 vCPUs (AMD EPYC 9755).", "RPBE points that settle a minimum, and its search for lower states, in the DFT code (73 atoms): 29 s on one H100.", "RPBE points that settle a saddle, and its search for lower states, in the DFT code (73 atoms): 28 s on one H100."]}